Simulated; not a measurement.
{"formula": "Tl2HfBr4Cl2", "space_group": "C2/m", "property": "spin–orbit splittings at the band edges", "method": {"name": "r²SCAN with spin–orbit coupling", "program": "dft", "known_error": "In our tests on 11 semiconductors with no atom heavier than tellurium, r²SCAN's split-off energies were typically 5% under the measured ones (in Carrier and Wei, arXiv:cond-mat/0403409), while its gaps are usually too narrow, and its spin splittings have had only one test against measurement (Sakano et al., arXiv:1205.3005)."}, "notes": ["The bands, and so the gap, were made self-consistent with spin–orbit coupling, with no atom moved.", "The crystal has an inversion, which with time reversal keeps every level twofold, so no band's spins are split.", "Coordinates of k are in the reciprocal axes of the conventional cell.", "The remaining notes are on the crystal's structure and ground state.", "The gap of a halide in r²SCAN+rVV10 is typically 25 to 35% too narrow, by our tests."], "caution": "Some of these results are doubtful; see the notes after them.", "structure": {"cell": {"a": 12.177, "b": 7.383, "c": 7.535, "beta": 127.56}, "sites": [["Tl", "4i", 0.2477, 0, 0.731], ["Hf", "2a", 0, 0, 0], ["Br", "8j", 0.0318, 0.249, 0.7879], ["Cl", "4i", 0.2476, 0, 0.2996]], "relaxed_in": "r²SCAN+rVV10", "starting_structure": "a calculated one from the Alexandria database"}, "values": {"r²SCAN_gap_without_the_coupling_eV": 3.5, "r²SCAN_gap_with_the_coupling_eV": 3.43, "valence_top_at": "near k = (0.99, 0.13, −0.01)", "conduction_bottom_at": "Γ", "valence_spin_splitting_meV": 0, "valence_spin_splitting_coefficient_α_eV_Å": 0, "conduction_spin_splitting_meV": 0, "conduction_spin_splitting_coefficient_α_eV_Å": 0}, "ground_state": {"method": "r²SCAN+rVV10", "program": "dft", "energy_above_hull_meV_per_atom": 0, "magnetic_order": "none"}, "notes_on_the_results": {"notes": ["Without the coupling, the conduction edge at Γ has three levels within 282 meV. With it, the second pair of levels there lies 243 meV higher than the first, and the third 374 meV higher. The closest fit to one threefold level has a split-off energy of 170 meV, with the reverse of the coupling's sign in p orbitals. That doesn't count as a value, since unrelated levels can fit an energy so far under their spread by chance.", "Without the coupling, the valence edge isn't a threefold level that lies clear of the other bands, so it gets no split-off energy."]}, "run_times": {"this_property": ["r²SCAN single point, 2 runs (9 atoms): 7 s (36 k-points) and 7 s (144 k-points) on 4 vCPUs.", "r²SCAN single point with band energies, 3 runs (9 atoms, 36 k-points): from 9 s (bands at 15 k-points) to 21 s (bands at 78 k-points) on 4 vCPUs (Intel Xeon), summing to 41 s.", "r²SCAN+SOC single point with band energies (9 atoms, 36 k-points, with a search for the band edges over many further k-points): 15 s on 16 vCPUs (Intel Xeon).", "Together these used 7.7 vCPU-minutes."]}}